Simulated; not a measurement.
{"property": "formation energy and charge levels of a defect in a 2D semiconductor or insulator", "host": "monolayer arsenene (buckled honeycomb)", "formula": "As", "defect": "an adatom of Ti", "symbol": "Ti_ad", "series": ["Adatoms on monolayer arsenene, with what is put in changing", "Monolayers with Ti as an adatom, with the host changing"], "method": "Plane-wave PAW DFT in our DFT code, on a free-standing monolayer that repeats only in its plane, with no symmetry and no vibrations. r²SCAN+rVV10 made 112 rough relaxations in a cell of 32 sites at one k-point, from different sites, remade bonds, random moves and net spins, and from the lowest neutral shapes among 120 relaxations in the learned potential PET-MAD and in another. r²SCAN+rVV10 relaxed the lowest few at each charge in the main cell of 72 sites at Γ, and HSE06, which has no dispersion here, relaxed the lowest few of those, and each charge's shape at the next. r²SCAN+rVV10 also tried HSE06's lowest. rev-vdW-DF2 relaxed only r²SCAN+rVV10's lowest, or failing that HSE06's. Each of these three functionals has its own lattice, which is held. Forces were brought under 0.025 eV/Å. The charges from −2 to +2 were tried. The screened hybrid is a single point on HSE06's structure. It is r²SCAN with a share of exact exchange that follows the sheet's calculated screening, from 8% at short range to 100% at long range. Spin–orbit coupling is only in the values that name it, which are single points with any moment along the normal. Each listed charge's lowest state in the main cell was tested by our DFT code's search for lower electronic states. A charged cell is corrected to a lone defect by our own form of the dielectric-slab correction (after Komsa and others, Phys. Rev. X 4, 031044), with r²SCAN+rVV10's static polarisabilities and the far atoms' potentials. The large cell has 162 sites.", "lab_check_and_known_error": "This kind missed its lab check for levels, sites and ionisation energies, and passed it for the type of doping. The levels were measured by tunnelling in Mo and W dichalcogenides on substrates, while these sheets are free, and are themselves uncertain by 0.1 to 0.35 eV. With spin–orbit shifts added, HSE06's one-electron levels missed 21 measured depths by 0.30 eV on average (14% of the gap, against a mark of 10%), mostly by being shallower, and ordered 87% of clearly different pairs rightly. Its charge transition levels missed 12 by 0.29 eV (15%), the screened hybrid's by 0.27 (14%), and both ordered only 55% rightly. HSE06 had the measured type of doping in 24 of 26 cases, and the site, shape or spin in 10 of 14, some of them measured on thicker crystals, and two hosts' ionisation energies missed by 3% on average. Before doubtful measurements were set aside those were 25 of 29, 10 of 15 and, for three hosts, 6%. No formation energy was checked against a measurement. In r²SCAN+rVV10, and mostly in Mo and W dichalcogenides, a cell about twice as large moved formation energies and levels by 0.02 eV on average (under 1% of the mean energy or gap), though a shallow carrier's can move by 0.2. In that functional VASP repeated 49 formation energies to 0.02 eV on average (0.7% of their mean size), and 99 levels to under 0.01 eV (0.3% of the gap). In 59 cases from across this kind, a search with three times the starts found an HSE06 state that was over 0.1 eV lower (4% of a typical gap) at 10 of 195 charges, by up to 0.85 eV, though at none in a Mo or W dichalcogenide.", "definitions": "A defect counts as named while its guests stay near their sites and no other atom leaves its own by most of a bond. Other defects of the same atoms, such as swaps, weren't searched in full. Charge transition levels are thermodynamic, between the lowest shapes and spins found at each charge, and include the weakly screened energy of charging a sheet in vacuum. Of the band gaps, only the screened hybrid's and G₀W₀'s have that energy too, so a level just beyond another method's edge (a negative depth) can be inside a free sheet's gap. The screened hybrid's depths can be a few tenths of an eV too large, as its gap is mostly wider than G₀W₀'s and lacks spin–orbit coupling. A substrate or a dielectric would narrow the gap, and make donors and acceptors shallower. A carrier spreads over the cell if its mean weight on the outer half of the atoms is over 60% of that on all. A charge that is only such a carrier isn't counted, and a method that doesn't hold a charge has no value for its levels. A defect that is positive at mid-gap acts as a donor, and one that is negative as an acceptor, while a neutral one may still be a deep trap. There two charges are given where a level lies within 0.1 eV, and a neutral defect's spread carrier counts as given up. The screening length is 2π times the in-plane polarisability. One-electron levels are Kohn–Sham eigenvalues above that method's valence band, aligned by the far atoms with no charge correction. They're among the ten bands on either side of the last filled one, less those that spread over the cell. Without spin or spin–orbit coupling each holds two electrons. HSE06's solid reservoirs have r²SCAN+rVV10's cells, which are scaled to its own minimum unless they hold layers, chains or molecules. In a limit that is rich in one of the host's elements, the monolayer sets the other's, and no further compound is considered. A method in which the monolayer is unstable against its elements has no such limits. Heights count from the bent sheet, and nearest atoms are in Å from the defect's middle, with z along the normal. Moments are Hirshfeld's. A small v is a vacancy.", "notes": ["Ti_ad(+1) is counted, in r²SCAN+rVV10 and the runs that start from it, with another shape. There: One As lies 1.55 Å outwards and 0.40 Å sideways from a site of As, with 1 As at 2.42 Å and 1 Ti at 2.46 Å. From it, that site's other neighbours are 2 As at 4.33 Å. One Ti lies 0.42 Å inwards and 0.84 Å sideways from a site of As, with 6 As at 2.46, 2.51 (×2), 2.63 and 2.76 (×2) Å. The sheet bends by 0.5 Å across the cell.", "Ti_ad(+1) bends or strains the whole cell, so its energy depends on the cell's size.", "In HSE06 the level to the charge +2 lies well inside the valence band, and isn't listed.", "In HSE06 the level to the charge -2 lies well inside the conduction band, and isn't listed."], "host_values": {"lattice_constants_Å": {"HSE06": [3.566], "r²SCAN+rVV10": [3.562], "rev-vdW-DF2": [3.593]}, "bonds_in_HSE06_Å": {"As–As": [2.47]}, "band_gap_eV": {"HSE06": 2.27, "screened hybrid": 3.08, "r²SCAN+rVV10": 1.92, "rev-vdW-DF2": 1.56, "r²SCAN+rVV10 with spin–orbit coupling": 1.8, "G₀W₀ from r²SCAN, on HSE06's structure": 3.05}, "valence_band_from_the_vacuum_eV": {"HSE06": -5.86, "screened hybrid": -6.29, "r²SCAN+rVV10": -5.67, "rev-vdW-DF2": -5.49, "r²SCAN+rVV10 with spin–orbit coupling": -5.54}, "static_screening_length_in_r²SCAN+rVV10_Å": 25.6}, "states": [{"charge": 1, "method": "HSE06", "net_spin_μB": 1, "structure": "One As lies 1.18 Å outwards and 0.37 Å sideways from a site of As, with 1 Ti at 2.51 Å and 2 As at 2.54 Å. One As lies 1.17 Å outwards and 0.37 Å sideways from a site of As, with 1 Ti at 2.51 Å and 2 As at 2.54 Å. One Ti lies 0.68 Å inwards and 1.03 Å sideways from a site of As, with 6 As at 2.51 (×2) and 2.58 (×4) Å. Those two sites are 2.47 Å apart. The sheet bends by 0.6 Å across the cell.", "largest_moments_μB": ["Ti 0.84"], "Bader_charges_e": ["As -0.27", "As -0.27", "Ti +1.42"], "charge_correction_eV": 0.71, "nearest_atoms": ["As -1.21 0.70 2.09", "As 1.21 -0.70 -2.08", "Ti 0.00 0.00 0.01", "As 0.86 -2.42 -0.26", "As -2.53 -0.47 0.26", "As 2.53 0.46 -0.26", "As -0.86 2.42 0.26", "As -4.60 0.55 1.10", "As -2.77 3.71 1.10", "As 2.77 -3.71 -1.10", "As 4.60 -0.55 -1.10", "As 2.57 2.83 -0.94", "As 1.17 3.64 0.95", "As -2.57 -2.83 0.96", "As -1.17 -3.64 -0.94"], "next_states_found": [{"higher_by_eV": {"HSE06": 0.34}, "net_spin_μB": 1, "structure": "One As lies 1.59 Å outwards and 0.40 Å sideways from a site of As, with 1 As at 2.42 Å and 1 Ti at 2.46 Å. From it, that site's other neighbours are 2 As at 4.34 and 4.36 Å. One Ti lies 0.39 Å inwards and 0.83 Å sideways from a site of As, with 6 As at 2.46, 2.51 (×2), 2.63 and 2.76 (×2) Å. The sheet bends by 0.5 Å across the cell."}, {"higher_by_eV": {"HSE06": 0.62}, "net_spin_μB": 3, "structure": "One Ti lies 1.55 Å beyond the sheet's outer plane of atoms, in line with a site of As on the sheet's far side along the normal, with 4 As at 2.65 (×3) and 3.33 Å. The sheet bends by 0.6 Å across the cell."}]}, {"charge": 0, "method": "HSE06", "net_spin_μB": 0, "structure": "One As lies 1.61 Å outwards and 0.35 Å sideways from a site of As, with 1 Ti at 2.38 Å and 1 As at 2.39 Å. From it, that site's other neighbours are 2 As at 4.29 Å. One Ti lies 0.31 Å inwards and 0.83 Å sideways from a site of As, with 6 As at 2.38, 2.52 (×2), 2.58 and 2.80 (×2) Å. The sheet bends by 0.5 Å across the cell.", "Bader_charges_e": ["As -0.48", "Ti +1.46"], "nearest_atoms": ["As 0.00 -0.59 -2.29", "Ti 0.00 0.59 -0.23", "As 0.00 -1.99 -0.35", "As -2.07 0.76 1.21", "As 2.06 0.76 1.22", "As 1.70 2.81 -0.18", "As -1.71 2.81 -0.18", "As 3.51 -0.12 -0.56", "As -3.52 -0.12 -0.56", "As 1.92 -3.38 -1.01", "As -1.92 -3.38 -1.01", "As 0.00 3.92 1.22"], "next_states_found": [{"higher_by_eV": {"HSE06": 0.22}, "net_spin_μB": 0, "structure": "One As lies 1.08 Å outwards and 0.45 Å sideways from a site of As, with 1 Ti at 2.47 Å and 2 As at 2.54 Å. One As lies 1.08 Å outwards and 0.45 Å sideways from a site of As, with 1 Ti at 2.47 Å and 2 As at 2.54 Å. One Ti lies 0.68 Å inwards and 1.03 Å sideways from a site of As, with 6 As at 2.47 (×2) and 2.54 (×4) Å. Those two sites are 2.47 Å apart. The sheet bends by 0.6 Å across the cell."}]}, {"charge": -1, "method": "HSE06", "net_spin_μB": 1, "structure": "One As lies 1.27 Å outwards and 0.39 Å sideways from a site of As, with 1 Ti at 2.37 Å and 1 As at 2.46 Å. From it, that site's other neighbours are 2 As at 4.20 Å. One Ti lies 0.64 Å inwards and 0.83 Å sideways from a site of As, with 6 As at 2.37, 2.53 (×2), 2.73 and 2.85 (×2) Å. The sheet bends by 0.5 Å across the cell.", "largest_moments_μB": ["Ti 0.72", "As -0.08", "As 0.06", "As 0.06"], "Bader_charges_e": ["As -0.57", "Ti +1.38"], "charge_correction_eV": 0.73, "nearest_atoms": ["As 0.00 -0.54 -1.79", "Ti 0.00 0.69 0.24", "As 0.00 -2.04 0.16", "As 2.21 0.99 1.44", "As -2.21 0.99 1.44", "As 1.73 2.91 -0.15", "As -1.74 2.91 -0.15", "As 1.85 -3.29 -0.85", "As -1.85 -3.29 -0.85", "As 3.45 -0.03 -0.41", "As -3.45 -0.03 -0.41", "As 0.00 4.04 1.20"]}], "lowest_neutral_shapes_of_the_search": [{"method": "r²SCAN+rVV10, roughly, in the small cell", "above_the_lowest_eV": 0.0, "net_spin_μB": 0, "structure": "One As lies 1.56 Å outwards and 0.34 Å sideways from a site of As, with 1 Ti at 2.38 Å and 1 As at 2.40 Å. From it, that site's other neighbours are 2 As at 4.21 Å. One Ti lies 0.37 Å inwards and 0.92 Å sideways from a site of As, with 6 As at 2.38, 2.49 (×2), 2.60 and 2.78 (×2) Å. The sheet bends by 0.2 Å across the cell."}, {"method": "r²SCAN+rVV10, roughly, in the small cell", "above_the_lowest_eV": 0.55, "net_spin_μB": 0, "structure": "One As lies 1.04 Å outwards and 0.55 Å sideways from a site of As, with 1 Ti at 2.45 Å and 2 As at 2.55 and 2.57 Å. One As lies 1.04 Å outwards and 0.53 Å sideways from a site of As, with 1 Ti at 2.45 Å and 2 As at 2.56 Å. One Ti lies 0.67 Å inwards and 1.04 Å sideways from a site of As, with 6 As at 2.45 (×2), 2.55 (×3) and 2.56 Å. Those two sites are 2.48 Å apart. The sheet bends by 0.3 Å across the cell."}, {"method": "r²SCAN+rVV10, roughly, in the small cell", "above_the_lowest_eV": 0.71, "net_spin_μB": 2, "structure": "One As lies 1.09 Å outwards and 1.00 Å sideways from a site of As, with 1 Ti at 2.45 Å and 2 As at 2.56 Å. From it, that site's other neighbours are 1 As at 4.44 Å. One Ti lies 0.56 Å outwards and 1.34 Å sideways from a site of As, with 6 As at 2.45, 2.59 (×2), 2.61 and 3.06 (×2) Å. The sheet bends by 0.3 Å across the cell."}, {"method": "r²SCAN+rVV10, roughly, in the small cell", "above_the_lowest_eV": 0.73, "net_spin_μB": 0, "structure": "One Ti lies 0.10 Å beyond the sheet's outer plane of atoms, in a hollow, with 6 As at 2.49, 2.55, 2.58, 2.61, 2.69 and 2.71 Å. Of the host's atoms, these have drawn apart: As–As from 2.47 to 3.62 Å and As–As from 2.47 to 3.69 Å. The sheet bends by 0.6 Å across the cell."}], "run_times": ["r²SCAN+rVV10 single point in our DFT code (32 atoms): 14 s on 4 vCPUs (AMD EPYC).", "r²SCAN+rVV10 rough relaxations of the search, up to eight in turn, in our DFT code, 21 runs (33 atoms): 75 to 6,847 s each on 4 vCPUs (AMD EPYC, Intel Xeon).", "relaxations with a learned potential, and not DFT (33 atoms): 13 s on one shared H100.", "relaxations with the learned potential PET-MAD, and not DFT (33 atoms): 66 s on 16 vCPUs (Intel Xeon).", "r²SCAN+rVV10 single point in our DFT code, 7 runs (72 to 73 atoms): 25 to 105 s each on 16 vCPUs (AMD EPYC, Intel Xeon).", "r²SCAN+rVV10 relaxation in our DFT code, 15 runs (73 atoms): 97 to 668 s each on 16 vCPUs (AMD EPYC, Intel Xeon, Intel Xeon 6975P-C).", "HSE06 single point in our DFT code (72 atoms): 18 s on one H200.", "HSE06 relaxation in our DFT code, 14 runs (73 atoms): 147 to 830 s each on 16 vCPUs (AMD EPYC, Intel Xeon).", "HSE06 search for a lower electronic state in our DFT code, 5 runs (73 atoms): 624 to 1,777 s each on 32 vCPUs (AMD EPYC, AMD EPYC 9755, Intel Xeon).", "HSE06 search for a lower electronic state in our DFT code (73 atoms): 33 s on one H100.", "r²SCAN+rVV10 search for a lower electronic state in our DFT code, 6 runs (73 atoms): 157 to 433 s each on 16 vCPUs (AMD EPYC, Intel Xeon).", "screened hybrid single point in our DFT code (72 atoms): 23 s on one H200.", "screened hybrid single point with a search for a lower electronic state in our DFT code, 4 runs (73 atoms): 862 to 3,839 s each on 32 vCPUs (Intel Xeon).", "rev-vdW-DF2 single point in our DFT code (72 atoms): 17 s on 16 vCPUs (AMD EPYC).", "rev-vdW-DF2 relaxation with a search for a lower electronic state in our DFT code, 5 runs (73 atoms): 111 to 204 s each on 16 vCPUs (AMD EPYC, Intel Xeon).", "r²SCAN+rVV10 spin–orbit single point in our DFT code (72 atoms): 10 s on one H200.", "r²SCAN+rVV10 spin–orbit single point with a search for a lower electronic state in our DFT code, 4 runs (73 atoms): 191 to 662 s each on 32 vCPUs (AMD EPYC 9755, Intel Xeon).", "r²SCAN+rVV10 single point in our DFT code (162 atoms): 10 s on one H200.", "r²SCAN+rVV10 relaxation in our DFT code, 4 runs (163 atoms): 443 to 1,234 s each on 32 vCPUs (AMD EPYC, Intel Xeon).", "screened hybrid single point with a search for a lower electronic state in our DFT code (73 atoms): 34 s on one H100.", "r²SCAN+rVV10 spin–orbit single point with a search for a lower electronic state in our DFT code (73 atoms): 14 s on one H100.", "r²SCAN+rVV10 relaxation in our DFT code (163 atoms): 22 s on one H100."]}